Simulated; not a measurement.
{"series": "A molecule breaks one of a surface atom's bonds (the etchant: HF; the surface: β-Si₃N₄(0001) with 6.0 NH₂ and 6.0 NH per nm²; the site: 1; the bond: to *NH (a back bond); the atom's end groups: F; the atom's bonds to the solid: 3; the reacting element: Ge)", "what_changes": "the proton's relay", "about": "These values are gathered from the members' own records, and the series may have further members that aren't given here. A pair of members is compared in the methods that have both. The methods disagree on it if two put it in opposite orders, each by more than any stated margin, and it's otherwise too close to tell if one is within that margin. Signs are counted likewise. A percentage is null where the mean size is within the margin. Agreement between methods doesn't show that they're right.", "quantities": [{"quantity": "the barrier from the lowest earlier minimum on the surface to the saddle, in eV"}, {"quantity": "the largest rise on the whole way from the reactants to the products, any desorption included, in eV", "methods_and_checks": ["Plane-wave PAW DFT on slabs in VASP 6.6.1, with no zero-point terms. A learned potential proposed the structures, r²SCAN+rVV10 converged them, and any other method is a single point on those. Where 17 saddles from the same search were set against experiments, mostly for small molecules on silicon and metals, r²SCAN+rVV10's energy from the gas was off by 0.38 eV on average (70% of their mean size), and too low in 16. Against seven measured activation energies of eliminations from silanes, halodisilanes and germanes in the gas, r²SCAN+rVV10 with zero-point terms was off by 0.18 eV on average (8%), and missed our mark on the changes between like reactions (0.28 eV off, or about 100% of their mean size). On those molecules ωB97M-V (7%) and CCSD(T) (5%) met our marks. The highest step of one atom's removal didn't predict the measured activation energies of eight whole etches of Si and SiO₂, and missed our mark. Three of those, all by halogens or their atoms, had a stage for which no path to a stable product was found, and the other five were off by 0.8 eV on average (about 80%). These checks, and any counts of repeated searches, are from calculations in our DFT code, another code. The quickest 26 of 28 steps that were searched afresh in both codes had the same sort of outcome, though in one a search found only a part of the path. Their r²SCAN+rVV10 barriers and other energies differed by a mean 0.018 eV (under 2%), and by at most 0.05 eV but for two reaction energies (0.13 and 0.28 eV), whose searches probably found different products. The other 2 weren't compared. RPBE has no dispersion term, so can put a state that dispersion binds, as it does a large adsorbed molecule, far too high. The methods' agreement is therefore also counted without it. A value “on a cluster” is a hybrid's on the slab, corrected to the named method on a cluster that is cut from it, and so isn't independent of that hybrid's."], "members": [{"member": "H₂O", "note": "Its own record lists a doubt. The bond may stay as a dative one, so this is an addition across it. In its adsorbed complex a proton is shared or has passed to a base. It includes the relay's own desorption.", "r²SCAN+rVV10": 1.22, "CCSD(T) on a cluster": 1.33, "HSE06-D3(BJ)": 1.26, "rev-vdW-DF2": 1.23, "RPBE": 1.46, "ωB97M-V on a cluster": 1.29}, {"member": "none", "note": "Its own record lists a doubt. The bond may stay as a dative one, so this is an addition across it.", "r²SCAN+rVV10": 0.98, "CCSD(T) on a cluster": 1.3, "HSE06-D3(BJ)": 1.13, "rev-vdW-DF2": 1.0, "RPBE": 1.33, "ωB97M-V on a cluster": 1.15}], "agreement": {"margin": 0.03, "all methods but CCSD(T) on a cluster and RPBE and ωB97M-V on a cluster": {"on_each_member's_sign": {"agree": 2, "disagree": 0}, "on_each_pair's_order": {"agree": 1, "disagree": 0}}, "all methods": {"on_each_member's_sign": {"agree": 2, "disagree": 0}, "on_each_pair's_order": {"agree": 0, "disagree": 0, "too_close_to_tell": 1}}, "HSE06-D3(BJ) against r²SCAN+rVV10": {"on_each_member's_sign": {"agree": 2, "disagree": 0}, "on_each_pair's_order": {"agree": 1, "disagree": 0}, "mean_difference": 0.095, "mean_absolute_difference_as_percent_of_the_mean_size": 8.6, "mean_absolute_difference_in_changes_between_members_as_percent_of_their_mean_size": 45.8}, "rev-vdW-DF2 against r²SCAN+rVV10": {"on_each_member's_sign": {"agree": 2, "disagree": 0}, "on_each_pair's_order": {"agree": 1, "disagree": 0}, "mean_difference": 0.015, "mean_absolute_difference_as_percent_of_the_mean_size": 1.4, "mean_absolute_difference_in_changes_between_members_as_percent_of_their_mean_size": 4.2}, "CCSD(T) on a cluster against r²SCAN+rVV10": {"on_each_member's_sign": {"agree": 2, "disagree": 0}, "on_each_pair's_order": {"agree": 0, "disagree": 0, "too_close_to_tell": 1}, "mean_difference": 0.215, "mean_absolute_difference_as_percent_of_the_mean_size": 19.5, "mean_absolute_difference_in_changes_between_members_as_percent_of_their_mean_size": 87.5}, "RPBE against r²SCAN+rVV10": {"on_each_member's_sign": {"agree": 2, "disagree": 0}, "on_each_pair's_order": {"agree": 1, "disagree": 0}, "mean_difference": 0.295, "mean_absolute_difference_as_percent_of_the_mean_size": 26.8, "mean_absolute_difference_in_changes_between_members_as_percent_of_their_mean_size": 45.8}, "ωB97M-V on a cluster against r²SCAN+rVV10": {"on_each_member's_sign": {"agree": 2, "disagree": 0}, "on_each_pair's_order": {"agree": 1, "disagree": 0}, "mean_difference": 0.12, "mean_absolute_difference_as_percent_of_the_mean_size": 10.9, "mean_absolute_difference_in_changes_between_members_as_percent_of_their_mean_size": 41.7}}}, {"quantity": "the saddle's energy from the gas, in eV"}, {"quantity": "the adsorption energy, in eV", "methods_and_checks": ["Plane-wave PAW DFT on slabs in VASP 6.6.1, with no zero-point terms. A learned potential proposed the structures, r²SCAN+rVV10 converged them, and any other method is a single point on those. Where 17 saddles from the same search were set against experiments, mostly for small molecules on silicon and metals, r²SCAN+rVV10's energy from the gas was off by 0.38 eV on average (70% of their mean size), and too low in 16. Against seven measured activation energies of eliminations from silanes, halodisilanes and germanes in the gas, r²SCAN+rVV10 with zero-point terms was off by 0.18 eV on average (8%), and missed our mark on the changes between like reactions (0.28 eV off, or about 100% of their mean size). On those molecules ωB97M-V (7%) and CCSD(T) (5%) met our marks. The highest step of one atom's removal didn't predict the measured activation energies of eight whole etches of Si and SiO₂, and missed our mark. Three of those, all by halogens or their atoms, had a stage for which no path to a stable product was found, and the other five were off by 0.8 eV on average (about 80%). These checks, and any counts of repeated searches, are from calculations in our DFT code, another code. The quickest 26 of 28 steps that were searched afresh in both codes had the same sort of outcome, though in one a search found only a part of the path. Their r²SCAN+rVV10 barriers and other energies differed by a mean 0.018 eV (under 2%), and by at most 0.05 eV but for two reaction energies (0.13 and 0.28 eV), whose searches probably found different products. The other 2 weren't compared. RPBE has no dispersion term, so can put a state that dispersion binds, as it does a large adsorbed molecule, far too high. The methods' agreement is therefore also counted without it. A value “on a cluster” is a hybrid's on the slab, corrected to the named method on a cluster that is cut from it, and so isn't independent of that hybrid's."], "members": [{"member": "H₂O", "note": "Its own record lists a doubt. The bond may stay as a dative one, so this is an addition across it. In its adsorbed complex a proton is shared or has passed to a base.", "r²SCAN+rVV10": -1.4, "CCSD(T) on a cluster": -1.04, "HSE06-D3(BJ)": -1.21, "rev-vdW-DF2": -1.29, "RPBE": -0.61, "ωB97M-V on a cluster": -1.14}, {"member": "none", "note": "Its own record lists a doubt. The bond may stay as a dative one, so this is an addition across it.", "r²SCAN+rVV10": -0.78, "CCSD(T) on a cluster": -0.71, "HSE06-D3(BJ)": -0.71, "rev-vdW-DF2": -0.72, "RPBE": -0.49, "ωB97M-V on a cluster": -0.72}], "agreement": {"margin": 0.03, "all methods but CCSD(T) on a cluster and RPBE and ωB97M-V on a cluster": {"on_each_member's_sign": {"agree": 2, "disagree": 0}, "on_each_pair's_order": {"agree": 1, "disagree": 0}}, "all methods": {"on_each_member's_sign": {"agree": 2, "disagree": 0}, "on_each_pair's_order": {"agree": 1, "disagree": 0}}, "HSE06-D3(BJ) against r²SCAN+rVV10": {"on_each_member's_sign": {"agree": 2, "disagree": 0}, "on_each_pair's_order": {"agree": 1, "disagree": 0}, "mean_difference": 0.13, "mean_absolute_difference_as_percent_of_the_mean_size": 11.9, "mean_absolute_difference_in_changes_between_members_as_percent_of_their_mean_size": 19.4}, "rev-vdW-DF2 against r²SCAN+rVV10": {"on_each_member's_sign": {"agree": 2, "disagree": 0}, "on_each_pair's_order": {"agree": 1, "disagree": 0}, "mean_difference": 0.085, "mean_absolute_difference_as_percent_of_the_mean_size": 7.8, "mean_absolute_difference_in_changes_between_members_as_percent_of_their_mean_size": 8.1}, "CCSD(T) on a cluster against r²SCAN+rVV10": {"on_each_member's_sign": {"agree": 2, "disagree": 0}, "on_each_pair's_order": {"agree": 1, "disagree": 0}, "mean_difference": 0.215, "mean_absolute_difference_as_percent_of_the_mean_size": 19.7, "mean_absolute_difference_in_changes_between_members_as_percent_of_their_mean_size": 46.8}, "RPBE against r²SCAN+rVV10": {"on_each_member's_sign": {"agree": 2, "disagree": 0}, "on_each_pair's_order": {"agree": 1, "disagree": 0}, "mean_difference": 0.54, "mean_absolute_difference_as_percent_of_the_mean_size": 49.5, "mean_absolute_difference_in_changes_between_members_as_percent_of_their_mean_size": 80.6}, "ωB97M-V on a cluster against r²SCAN+rVV10": {"on_each_member's_sign": {"agree": 2, "disagree": 0}, "on_each_pair's_order": {"agree": 1, "disagree": 0}, "mean_difference": 0.16, "mean_absolute_difference_as_percent_of_the_mean_size": 14.7, "mean_absolute_difference_in_changes_between_members_as_percent_of_their_mean_size": 32.3}}}, {"quantity": "the reaction energy, in eV", "methods_and_checks": ["Plane-wave PAW DFT on slabs in VASP 6.6.1, with no zero-point terms. A learned potential proposed the structures, r²SCAN+rVV10 converged them, and any other method is a single point on those. Where 17 saddles from the same search were set against experiments, mostly for small molecules on silicon and metals, r²SCAN+rVV10's energy from the gas was off by 0.38 eV on average (70% of their mean size), and too low in 16. Against seven measured activation energies of eliminations from silanes, halodisilanes and germanes in the gas, r²SCAN+rVV10 with zero-point terms was off by 0.18 eV on average (8%), and missed our mark on the changes between like reactions (0.28 eV off, or about 100% of their mean size). On those molecules ωB97M-V (7%) and CCSD(T) (5%) met our marks. The highest step of one atom's removal didn't predict the measured activation energies of eight whole etches of Si and SiO₂, and missed our mark. Three of those, all by halogens or their atoms, had a stage for which no path to a stable product was found, and the other five were off by 0.8 eV on average (about 80%). These checks, and any counts of repeated searches, are from calculations in our DFT code, another code. The quickest 26 of 28 steps that were searched afresh in both codes had the same sort of outcome, though in one a search found only a part of the path. Their r²SCAN+rVV10 barriers and other energies differed by a mean 0.018 eV (under 2%), and by at most 0.05 eV but for two reaction energies (0.13 and 0.28 eV), whose searches probably found different products. The other 2 weren't compared. RPBE has no dispersion term, so can put a state that dispersion binds, as it does a large adsorbed molecule, far too high. The methods' agreement is therefore also counted without it. A value “on a cluster” is a hybrid's on the slab, corrected to the named method on a cluster that is cut from it, and so isn't independent of that hybrid's. A relay comes back unchanged, so it can't change this energy. Any differences here only show which forms of the surface and the product each case's search found."], "members": [{"member": "H₂O", "note": "Its own record lists a doubt. The bond may stay as a dative one, so this is an addition across it. In its adsorbed complex a proton is shared or has passed to a base.", "r²SCAN+rVV10": -0.19, "CCSD(T) on a cluster": 0.14, "HSE06-D3(BJ)": 0.04, "rev-vdW-DF2": -0.06, "RPBE": 0.45, "ωB97M-V on a cluster": -0.01}, {"member": "none", "note": "Its own record lists a doubt. The bond may stay as a dative one, so this is an addition across it.", "r²SCAN+rVV10": -0.23, "CCSD(T) on a cluster": 0.12, "HSE06-D3(BJ)": 0.01, "rev-vdW-DF2": -0.1, "RPBE": 0.45, "ωB97M-V on a cluster": -0.03}], "agreement": {"margin": 0.03, "all methods but CCSD(T) on a cluster and RPBE and ωB97M-V on a cluster": {"on_each_member's_sign": {"agree": 0, "disagree": 1, "too_close_to_tell": 1}, "on_each_pair's_order": {"agree": 0, "disagree": 0, "too_close_to_tell": 1}}, "all methods": {"on_each_member's_sign": {"agree": 0, "disagree": 2}, "on_each_pair's_order": {"agree": 0, "disagree": 0, "too_close_to_tell": 1}}, "HSE06-D3(BJ) against r²SCAN+rVV10": {"on_each_member's_sign": {"agree": 0, "disagree": 1, "too_close_to_tell": 1}, "on_each_pair's_order": {"agree": 0, "disagree": 0, "too_close_to_tell": 1}, "mean_difference": 0.235, "mean_absolute_difference_as_percent_of_the_mean_size": 111.9, "mean_absolute_difference_in_changes_between_members_as_percent_of_their_mean_size": 25.0}, "rev-vdW-DF2 against r²SCAN+rVV10": {"on_each_member's_sign": {"agree": 2, "disagree": 0}, "on_each_pair's_order": {"agree": 1, "disagree": 0}, "mean_difference": 0.13, "mean_absolute_difference_as_percent_of_the_mean_size": 61.9, "mean_absolute_difference_in_changes_between_members_as_percent_of_their_mean_size": 0.0}, "CCSD(T) on a cluster against r²SCAN+rVV10": {"on_each_member's_sign": {"agree": 0, "disagree": 2}, "on_each_pair's_order": {"agree": 0, "disagree": 0, "too_close_to_tell": 1}, "mean_difference": 0.34, "mean_absolute_difference_as_percent_of_the_mean_size": 161.9, "mean_absolute_difference_in_changes_between_members_as_percent_of_their_mean_size": 50.0}, "RPBE against r²SCAN+rVV10": {"on_each_member's_sign": {"agree": 0, "disagree": 2}, "on_each_pair's_order": {"agree": 0, "disagree": 0, "too_close_to_tell": 1}, "mean_difference": 0.66, "mean_absolute_difference_as_percent_of_the_mean_size": 314.3, "mean_absolute_difference_in_changes_between_members_as_percent_of_their_mean_size": 100.0}, "ωB97M-V on a cluster against r²SCAN+rVV10": {"on_each_member's_sign": {"agree": 0, "disagree": 0, "too_close_to_tell": 2}, "on_each_pair's_order": {"agree": 0, "disagree": 0, "too_close_to_tell": 1}, "mean_difference": 0.19, "mean_absolute_difference_as_percent_of_the_mean_size": 90.5, "mean_absolute_difference_in_changes_between_members_as_percent_of_their_mean_size": 50.0}}}]}